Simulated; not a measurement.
{"title": "Selective deposition: a molecule's loss from a full layer of SiMe₃(NEt₂) [(diethylamino)trimethylsilane] on bare Mo(110), by H₂ [hydrogen]", "notation": "A star marks what is bound to the surface. Where an atom or a bond is called the face's, it may be the layer's.", "scope": "Only a few sorts of loss were searched, and “the by-product” is whatever leaves the layer. The co-reactant has to react within the layer. Any that splits elsewhere on the metal and diffuses in is left out. No other isomer of what leaves was searched.", "series": [{"series": "Selective deposition: a molecule's loss from a layer of SiMe₃(NEt₂) [(diethylamino)trimethylsilane] on each surface, by H₂ [hydrogen]", "what_changes": "the surface"}, {"series": "Selective deposition: a molecule's loss from a layer of each inhibitor on bare Mo(110), by H₂ [hydrogen]", "what_changes": "the inhibitor"}, {"series": "Selective deposition: a molecule's loss from a layer of SiMe₃(NEt₂) [(diethylamino)trimethylsilane] on bare Mo(110), by each co-reactant", "what_changes": "the co-reactant"}], "method": {"slab": "The slab was cut from the bulk crystal, with 4 atomic layers. The lowest 2 are held at the bulk's places. Its pattern was then repeated in a wider cell. It carries a layer of C₄H₁₀N and SiC₃H₉ from SiMe₃(NEt₂), held by N–Mo bonds (SiMe₃(NEt₂) → C₄H₁₀N* + SiC₃H₉*), with 2 in the cell, or 1.3 per nm². Learned potentials proposed that packing, and it's full by our own criterion. For each sort of loss up to three molecules were tried, from the half that the potential finds better held (or the nearest pairs, for a disulfide), and the easiest is given. A weaker one may go sooner, and the last ones later. For this record DFT relaxed all but the 44 held atoms of the slab's 144 (Mo₈₈Si₂C₁₄H₃₈N₂), in a periodic cell of 12.96 by 13.34 Å at 117° (1.54 nm²) that is 27.5 Å high.", "dft": "Plane-wave PAW DFT, with a cutoff of 510 eV (around which the plane waves fade out), a 2×2 mesh of k-points shifted from Γ by 0.5 and 0.5 of a step, Gaussian smearing of 0.2 eV and a dipole correction. Each gas is one molecule in a box, at the same cutoff. Structures were converged on r²SCAN+rVV10's own forces, to 0.03 eV/Å unless a doubt says otherwise, by our optimiser, in which a learned potential only chooses the next point. Each energy is then a single point with a search for lower electronic states, magnetic ones included. The values in optB88-vdW, rev-vdW-DF2 and RPBE are such single points on r²SCAN+rVV10's structures, and not those methods' own minima or saddles. RPBE has no dispersion term, so can put a state that dispersion binds, as it does a large adsorbed molecule, far too high.", "search_for_poses": "The bound state is the lowest unreacted one that the searches for reactions met, so only places near the reacting sites were tried.", "search_for_reactions": "The sorts of reaction were chosen by rule, from the molecule's groups and the face's sites. Each was searched with the potential PET-MAD (PET-MAD-S 1.6, learned from r²SCAN without spin), with D3(BJ) added, from many docked starts at a few sites of each kind, by climbing from half-made bonds and by driving them. DFT followed the likeliest paths of the likeliest sorts, going by their tops and by how firmly their products are held. A product is its own path's, and a lower one may lie at another site. A saddle has a negative curvature in DFT, and was followed down on both sides. No barrier was searched for between the gas, the bound state and a path's own start. A lower path, or another reaction altogether, may exist.", "warnings": "The optimiser's points go through the program's interface for dynamics, which can warn of a trajectory's energy whenever the search jumps to an unrelated structure. A real change of electronic state at a given structure shows against its single point, and is then listed as a doubt.", "states": "All of these are r²SCAN+rVV10's, unless a key names another method. An atom's number is its place in the cell, and a bonded neighbour is any atom within about 1.3 times the sum of the covalent radii, which at a saddle can be a mere contact. Energies count from the surface before the step, with any arriving gas far away. An imaginary wavenumber is from DFT's curvature along a direction that the optimiser's model gave, so its size is a lower limit. Where a molecule has no bound empty level, its LUMO is a state of its box. A d band's centre is taken from 10 eV below the Fermi level to 5 eV above. The dipole is the whole cell's, and is positive where its positive end is on top. Lists of vibrations hold the other atoms still, and so can give a smaller imaginary one. Positions are those of the molecule and the atoms that hold it, with the vacuum along +z."}, "known_errors": ["This method's transition states missed our check against measurements: r²SCAN+rVV10 put 18 of 19, mostly of small molecules on silicon and metals, lower against the gas than experiments do, and was off by 0.38 eV on average (76% of their mean size, or 3.7 decades in a rate at 250 °C), and rev-vdW-DF2 by 0.30 eV (59%). A second check judged r²SCAN+rVV10's mean errors by pass marks that we fixed beforehand. Its measurements are mostly of small molecules, and its desorptions mostly of weakly bound ones, near 200 K. The 55 free-energy barriers to desorption from metals were 22% off, mostly too high, which passes, but is no better than guessing one value for all (rev-vdW-DF2 was 30% off, mostly too low, and misses). Without Au and Ag r²SCAN+rVV10's error is 32%, which would miss. The 31 on bare oxides and graphite were 18% off, which passes (rev-vdW-DF2 was 29% off, and misses). The 20 prefactors of desorption were 1.5 decades off, mostly too high, which only just passes, but is no better than guessing one value for all. The 16 free-energy barriers to a first reaction on metals were 26% off, mostly too low, which misses (rev-vdW-DF2 was 26% off, mostly too low, and misses). The 14 free-energy barriers to a layer's decomposition on metals were 51% off, mostly too high, which misses, and is no better than guessing one value for all (rev-vdW-DF2 was 50% off, and misses). The worst was four times too high, in a perfect layer that left its fragments no free site, and 3 more layers gave no value. The 10 chances that a precursor reacts at a collision were 4.2 decades off, too high in 8, which misses, and is no better than guessing one value for all (rev-vdW-DF2 was 4.0 decades off, too high in 8, and misses). About half of those references are our estimates from the dose that saturates a face, whereas the calculation is for its best site. The 12 chances that H₂ or CH₄ reacts at a collision with a metal were 1.6 decades off, too high in 12, which passes (rev-vdW-DF2 was 1.0 decades off, too high in 10, and passes). The 43 full layers' densities were 27% off, which misses. On metals the outcome was right for 42 of 43 molecules that react on heating, and 18 of 27 that leave whole, which misses. Another 5 of its slowest cases hadn't ended. No rate was checked for a precursor of Mo, Ru or Hf, on a native oxide, or for any precursor on a layer.", "Outside the rates, energies are electronic ones, extrapolated to no smearing, with no zero-point, thermal or entropy terms and no spin–orbit coupling. They hold for this slab and coverage, and the slab's size wasn't varied for this case.", "The layer is one small, perfect patch, and its neighbours' rearranging adds noise to every energy. A molecule beside a gap, a step or an earlier loss may go much sooner. One that has made further bonds to the face or to its neighbours, which this layer leaves out, may go much later.", "These are calculated steps on ideal slabs, and no forecast of whether or where a film grows, even where the methods agree. A rule that we built on such steps called 22 of 50 published cases of selective deposition rightly (44%), where always saying “no selectivity” gets 25."], "binding": {"value": {"quantity": "adsorption energy, which is negative where it binds. With its sign turned it's the barrier to desorption, if none lies in the way of adsorption", "eV": {"r²SCAN+rVV10": -0.25, "optB88-vdW": -0.12, "rev-vdW-DF2": -0.14, "RPBE": 0.18}, "agreement": "The slab's 3 methods with dispersion agree on the sign, and span 0.13 eV, or 52% of r²SCAN+rVV10's value. RPBE, without dispersion, has the opposite sign to r²SCAN+rVV10."}, "held_by": "2 bonds between its H and the face's Mo", "shortest_distances_Å": {"its H to the face's Mo": 1.87}, "its_most_stretched_bond": "H–H, by 15%", "states": {"the surface alone": {"bonded_neighbours_Å": {"Mo71": "10 Mo at 2.58 to 3.17"}, "bader_charges_e": {"Mo71": 0.01}, "work_function_eV": 3.18, "d_band_centres_from_the_fermi_level_eV": {"Mo71": -0.37}, "dipole_e_Å": 1.42}, "the free molecule": {"bonded_neighbours_Å": {"H145": "H146 0.74", "H146": "H145 0.74"}, "bader_charges_e": {"H145": 0.0, "H146": 0.0}, "homo_lumo_gap_eV": {"r²SCAN+rVV10": 10.91}}, "the bound molecule": {"bonded_neighbours_Å": {"Mo71": "H145 1.87, H146 1.87, 10 Mo at 2.64 to 3.17", "H145": "H146 0.85, Mo71 1.87", "H146": "H145 0.85, Mo71 1.87"}, "bader_charges_e": {"Mo71": 0.11, "H145": -0.07, "H146": -0.07, "sum over the atoms from the gas": -0.14}, "work_function_eV": 3.19, "dipole_e_Å": 1.41}}, "vibrations": {"method": "r²SCAN+rVV10, harmonic, with imaginary wavenumbers written as negative", "moving_atoms": "H4", "zero_point_energy_less_the_reactants_eV": 0.14, "wavenumbers_per_cm": [2787, 2649, 2637, 1609, 1136, 1129, 966, 963, 921, 466, 368, 289]}, "positions_Å": "Mo71 1.90 13.48 12.58; H145 2.33 13.44 14.39; H146 1.48 13.52 14.39"}, "reactions": [{"sort": "the group's replacement by the co-reactant", "equation": "C₃H₉Si* + H₂ → C₃H₁₀Si + H*", "reacting_bonds": {"where_the_path's_search_began": "at a Mo atom bonded to one C, ten Mo and one Si, for the first molecule that was tried", "bonds_to_form": ["H146–Si132"], "bonds_to_break": ["H145–H146"], "pairs_that_the_search_drew_together": ["H145–Mo72"], "bonds_free_to_break_or_stay": ["Si132–Mo72", "Si132–Mo76", "Si132–Mo77", "C137–Mo72", "C141–Mo76"]}, "outcome": "One saddle was found on the path. After that the atoms had to be dragged into the product's bonding, and fell out of it when they were let go, so the path's end is no minimum. Another proposed path has a saddle 1.58 eV lower in r²SCAN+rVV10, but was passed over, as its product was poorer or its other stages higher or not found.", "doubts": ["Some of these results are doubtful; see the notes after them."], "values": [{"quantity": "barrier, from the bound molecule to the highest saddle", "eV": {"optB88-vdW": 0.68, "rev-vdW-DF2": 0.7, "RPBE": 0.72}}, {"quantity": "energy of the highest saddle, from the reactants apart", "eV": {"optB88-vdW": 0.57, "rev-vdW-DF2": 0.56}}, {"quantity": "reaction energy with the by-product in the gas, from the reactants apart", "eV": {"r²SCAN+rVV10": 0.58, "optB88-vdW": 0.57, "rev-vdW-DF2": 0.55, "RPBE": -0.71}, "agreement": "The slab's 3 methods with dispersion agree on the sign, and span 0.03 eV, or 5% of r²SCAN+rVV10's value. RPBE, without dispersion, has the opposite sign to r²SCAN+rVV10."}], "notes": ["Where two minima follow each other on the path, the saddle between them wasn't located. They can differ in conformation or in bonding."], "states": [{"state": "the path's start", "is": "a minimum", "energy_eV": -0.04, "lengths_Å": {"H146–Si132": 5.52, "H145–Mo72": 6.54, "Si132–Mo72": 2.73, "Si132–Mo76": 2.78, "Si132–Mo77": 2.62, "C137–Mo72": 2.62, "C141–Mo76": 2.68}}, {"state": "the saddle", "is": "a saddle", "lengths_Å": {"H146–Si132": 3.06, "H145–H146": 0.76, "H145–Mo72": 2.81, "Si132–Mo72": 2.78, "Si132–Mo76": 2.73, "Si132–Mo77": 2.65, "C137–Mo72": 2.69, "C141–Mo76": 2.67}, "angles_deg": {"H145–H146–Si132": 91, "Mo72–Si132–H146": 70, "Mo76–Si132–H146": 138, "Mo77–Si132–H146": 90}, "imaginary_wavenumber_per_cm": 272, "bonded_neighbours_Å": {"Mo72": "C137 2.69, 10 Mo at 2.71 to 3.19, Si132 2.78", "Mo76": "C141 2.67, 10 Mo at 2.72 to 3.16, Si132 2.73", "Mo77": "Si132 2.65, 10 Mo at 2.65 to 3.13", "Si132": "C133 1.90, C141 1.92, C137 1.93, Mo77 2.65, Mo76 2.73, Mo72 2.78", "C137": "H138 1.09, H139 1.10, H140 1.12, Si132 1.93, Mo72 2.69", "C141": "H143 1.09, H142 1.09, H144 1.12, Si132 1.92, Mo76 2.67", "H145": "H146 0.76", "H146": "H145 0.76"}, "bader_charges_e": {"Mo72": 0.11, "Mo76": 0.1, "Mo77": 0.03, "Si132": 1.79, "C137": -0.75, "C141": -0.75, "H145": -0.04, "H146": -0.03}, "work_function_eV": 3.16, "dipole_e_Å": 1.44}, {"state": "intermediate 1", "is": "a minimum", "energy_eV": -1.46, "lengths_Å": {"H146–Si132": 2.94, "H145–H146": 2.82, "H145–Mo72": 2.0, "Si132–Mo72": 2.76, "Si132–Mo76": 2.74, "Si132–Mo77": 2.65, "C137–Mo72": 2.65, "C141–Mo76": 2.68}, "bonded_neighbours_Å": {"Mo72": "H145 2.00, H140 2.16, C137 2.65, 10 Mo at 2.71 to 3.20, Si132 2.76", "Mo76": "C141 2.68, 10 Mo at 2.72 to 3.17, Si132 2.74", "Mo77": "H146 2.00, Si132 2.65, 10 Mo at 2.68 to 3.14", "Si132": "C133 1.90, C141 1.92, C137 1.93, Mo77 2.65, Mo76 2.74, Mo72 2.76", "C137": "H139 1.09, H138 1.09, H140 1.12, Si132 1.93, Mo72 2.65", "C141": "H143 1.09, H142 1.09, H144 1.12, Si132 1.92, Mo76 2.68", "H145": "Mo73 1.90, Mo69 1.99, Mo72 2.00", "H146": "Mo78 1.89, Mo77 2.00, Mo73 2.05"}, "bader_charges_e": {"Mo72": 0.26, "Mo76": 0.1, "Mo77": 0.17, "Si132": 1.81, "C137": -0.75, "C141": -0.76, "H145": -0.48, "H146": -0.48}, "work_function_eV": 3.19, "dipole_e_Å": 1.41, "other_bonds_since_the_reactants": "Mo69–H145, Mo73–H145, Mo73–H146, Mo77–H146 and Mo78–H146 formed"}, {"state": "the path's end", "is": "no minimum, but the point to which the atoms were dragged", "energy_eV": 0.26, "lengths_Å": {"H146–Si132": 1.48, "H145–H146": 3.95, "H145–Mo72": 1.99, "Si132–Mo72": 5.3, "Si132–Mo76": 5.41, "Si132–Mo77": 5.12, "C137–Mo72": 5.14, "C141–Mo76": 5.22}, "other_bonds_since_the_reactants": "Mo69–H145 and Mo73–H145 formed, and Mo72–H140 and Mo76–H144 parted"}, {"state": "the surface after the step", "is": "a minimum", "lengths_Å": {"H145–Mo72": 1.99}, "bonded_neighbours_Å": {"Mo72": "H145 1.99, 10 Mo at 2.67 to 3.14", "Mo76": "10 Mo at 2.64 to 3.15", "Mo77": "10 Mo at 2.63 to 3.13", "H145": "Mo73 1.94, Mo72 1.99, Mo69 2.04"}, "bader_charges_e": {"Mo72": 0.08, "Mo76": -0.08, "Mo77": -0.09, "H145": -0.5}, "work_function_eV": 3.38, "dipole_e_Å": 1.26, "other_bonds_since_the_reactants": "Mo69–H145 and Mo73–H145 formed"}, {"state": "the leaving gas", "is": "a molecule of SiC₃H₁₀", "lengths_Å": {"H146–Si132": 1.49}, "bonded_neighbours_Å": {"Si132": "H146 1.49, C133 1.87, C141 1.87, C137 1.87", "C137": "H140 1.09, H139 1.09, H138 1.09, Si132 1.87", "C141": "H144 1.09, H143 1.09, H142 1.09, Si132 1.87", "H146": "Si132 1.49"}, "bader_charges_e": {"Si132": 2.9, "C137": -0.73, "C141": -0.73, "H146": -0.72}, "homo_lumo_gap_eV": {"r²SCAN+rVV10": 7.37}}], "vibrations_at_its_top": {"method": "r²SCAN+rVV10, harmonic, with imaginary wavenumbers written as negative", "moving_atoms": "C3H11Si", "zero_point_energy_less_the_reactants_eV": 0.11, "wavenumbers_per_cm": [4002, 3128, 3093, 3090, 3085, 3017, 3005, 2995, 2648, 2637, 1449, 1445, 1441, 1430, 1351, 1339, 1305, 1292, 1238, 835, 806, 790, 725, 715, 699, 693, 653, 628, 602, 589, 385, 344, 320, 305, 263, 257, 230, 203, 181, 161, 151, 118, 103, 88, -274]}, "positions_Å": {"the saddle": "Mo72 1.52 10.81 12.68; Mo76 -0.80 12.95 12.69; Mo77 -1.17 10.25 12.63; Si132 -0.17 11.36 14.81; C133 -0.92 10.23 16.14; H134 -2.00 10.16 16.02; H135 -0.70 10.62 17.14; H136 -0.52 9.21 16.07; C137 1.70 11.47 15.28; H138 1.96 12.51 15.46; H139 1.86 10.89 16.19; H140 2.51 11.07 14.61; C141 -0.80 13.09 15.35; H142 -0.09 13.48 16.10; H143 -1.78 12.99 15.81; H144 -0.90 13.94 14.63; H145 1.87 8.94 14.75; H146 1.44 8.82 15.36", "the surface after the step": "Mo69 3.85 8.66 12.62; Mo72 1.54 10.79 12.62; Mo73 1.11 8.10 12.58; Mo76 -0.75 12.91 12.60; Mo77 -1.18 10.24 12.60; H145 2.22 9.25 13.68"}, "notes_on_the_results": {"doubts": ["Another proposed path, which might be lower, came to nothing in DFT. The path has a hump, at which no saddle was found.", "One of the potential's lowest adsorbed complexes reacted as DFT relaxed it, by this step or another, so there may be a way with no barrier.", "At the saddle none of the step's own bonds is clearly forming or breaking: each is either well beyond a bond's length or little changed by the unstable mode, in which H146 moves most. So it's either a very loose saddle or that of another motion on the way, such as a group's turning. Values that rest on it are this path's, and a better path may lie lower."]}}], "rates": {"about": "Rates are by transition-state theory, from each named method's energies on r²SCAN+rVV10's structures, with a value for each temperature. The spread is the range of the methods' logarithms. rev-vdW-DF2 and optB88-vdW are close kin, so their agreement shows little. Gases are ideal, with their translation, rigid rotation, symmetry number and spin. Calculated vibrations are r²SCAN+rVV10's harmonic ones, of the whole molecule and of the surface's light atoms that it engages. A small imaginary one counts as real, and any under 50 cm⁻¹ is raised to that. Every site is taken to cover 0.2 nm², to match the calculated one, to ignore its neighbours and to trap each molecule that strikes it while it's empty. Desorption follows from that by detailed balance. “At once” marks a constant over kT/h, about 10¹³ s⁻¹, where this theory fails and no spread is given. A reaction's rate is how fast an unreacted site is converted for good, if that were its only reaction. A layer's group that leaves as a molecule counts as lost only once it's in the gas. The rate includes the wait for a molecule, so it can't exceed the collisions, and methods that all reach that limit may still differ on the barrier. Tunnelling, other conformers and a weakly bound molecule's free gliding are left out, so the spread isn't the whole error. These are single steps on an ideal face, and not rates of growth.", "celsius": [150, 250, 350, 450], "gas_pressure_Pa": 10, "log10_collisions_with_a_site_per_second": [5.3, 5.2, 5.2, 5.1], "the_whole_molecule": {"vibrations": "calculated", "entropy_of_adsorption_J_per_mol_K_at_250_C_and_1_bar": -118, "desorption": {"log10_rate_constant_per_second": {"r²SCAN+rVV10": ["at once", "at once", "at once", "at once"], "rev-vdW-DF2": ["at once", "at once", "at once", "at once"], "optB88-vdW": ["at once", "at once", "at once", "at once"]}}, "log10_share_of_sites_taken_if_it_did_not_react": {"r²SCAN+rVV10": [-8.0, -8.4, -8.7, -8.9], "rev-vdW-DF2": [-9.3, -9.5, -9.6, -9.7], "optB88-vdW": [-9.6, -9.7, -9.8, -9.8], "spread": [1.6, 1.3, 1.1, 0.9]}}, "reactions": [{"equation": "C₃H₉Si* + H₂ → C₃H₁₀Si + H*", "note": "Its path passes through a minimum at -1.46 eV in r²SCAN+rVV10, and its rate includes the wait there, with another state's vibrations standing in for that minimum's.", "vibrations": "calculated", "over_its_transition_state_from_the_bound_molecule": {"log10_prefactor_per_second_at_250_C": 13.2, "arrhenius_activation_energy_eV_at_250_C": {"r²SCAN+rVV10": 0.75, "rev-vdW-DF2": 0.71, "optB88-vdW": 0.69}, "log10_rate_constant_per_second": {"rev-vdW-DF2": [4.7, 6.3, 7.4, 8.2], "optB88-vdW": [4.9, 6.5, 7.6, 8.4]}}, "log10_chance_that_a_colliding_molecule_reacts_before_it_leaves": {"rev-vdW-DF2": [-9.8, -8.3, -7.3], "optB88-vdW": [-9.9, -8.4, -7.4]}, "log10_rate_per_site_per_second": {"rev-vdW-DF2": [-4.7, -3.1, -2.2, -1.4], "optB88-vdW": [-4.7, -3.2, -2.2, -1.5]}}]}, "run_times": ["r²SCAN+rVV10 relaxation, with the learned potential PET-MAD choosing the steps, 7 runs (132 to 146 atoms): 221 to 2,512 s each on 16 vCPUs (AMD EPYC, Intel Xeon).", "r²SCAN+rVV10 single point, with a search for lower electronic states, 11 runs (132 to 146 atoms): 1,085 to 4,463 s each on 16 vCPUs (AMD EPYC, Intel Xeon).", "r²SCAN+rVV10 relaxation of a molecule in the DFT code, with the learned potential PET-MAD choosing the steps, 2 runs (2 to 14 atoms): 15 to 50 s each on 8 vCPUs (AMD EPYC, Intel Xeon).", "r²SCAN+rVV10 single point of a molecule in the DFT code, with a search for lower electronic states, 2 runs (2 to 14 atoms): 15 to 61 s each on 8 vCPUs (AMD EPYC, Intel Xeon).", "search for the step's paths with the learned potential PET-MAD and D3(BJ) (146 atoms): 6,678 s on 32 vCPUs (AMD EPYC).", "r²SCAN+rVV10 search for saddles and their ends in the DFT code, with the learned potential PET-MAD choosing the steps (146 atoms): 16,087 s on 16 vCPUs (Intel Xeon).", "anneals by molecular dynamics, and relaxations with a learned potential, and not DFT (132 atoms): 62 s on one shared H100.", "rev-vdW-DF2 single point of a molecule in the DFT code, with a search for lower electronic states, 2 runs (2 to 14 atoms): 9 to 42 s each on 8 vCPUs (AMD EPYC, Intel Xeon).", "optB88-vdW single point of a molecule in the DFT code, with a search for lower electronic states, 2 runs (2 to 14 atoms): 10 to 79 s each on 8 vCPUs (AMD EPYC, Intel Xeon).", "RPBE single point of a molecule in the DFT code, with a search for lower electronic states, 2 runs (2 to 14 atoms): 5 to 52 s each on 8 vCPUs (AMD EPYC, Intel Xeon).", "rev-vdW-DF2 single point, with a search for lower electronic states (144 atoms): 911 s on 16 vCPUs (Intel Xeon).", "optB88-vdW single point, with a search for lower electronic states (144 atoms): 1,611 s on 16 vCPUs (Intel Xeon).", "RPBE single point, with a search for lower electronic states (144 atoms): 1,650 s on 16 vCPUs (Intel Xeon).", "rev-vdW-DF2 single points on 4 structures in the DFT code, with a search for lower electronic states (146 atoms): 5,851 s on 16 vCPUs (Intel Xeon).", "optB88-vdW single points on 4 structures in the DFT code, with a search for lower electronic states (146 atoms): 5,891 s on 16 vCPUs (Intel Xeon).", "RPBE single points on 4 structures in the DFT code, with a search for lower electronic states (146 atoms): 5,525 s on 16 vCPUs (Intel Xeon).", "r²SCAN+rVV10 force constants by finite differences in the DFT code, 6 runs (132 to 146 atoms): 682 to 10,965 s each on 16 vCPUs (AMD EPYC, Intel Xeon).", "r²SCAN+rVV10 force constants by finite differences in the DFT code, 2 runs (2 to 14 atoms): 29 to 1,552 s each on 8 vCPUs (AMD EPYC, Intel Xeon)."]}